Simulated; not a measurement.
{"formula": "Sr3Th2ZrAs6", "space_group": "C2/m", "property": "orbital make-up of the electronic states", "method": {"name": "r²SCAN+rVV10, with Löwdin's projections of the states", "program": "our DFT code", "known_error": "In our tests on 61 crystals, our DFT code and VASP agreed within 0.05 eV on a centre and 1 point on a share nine times in ten, but another choice of orbitals often changes a share by 10 to 60% of itself, and typically moves a centre by 0.1 eV, or by 0.3 for an early metal's d and 0.7 for a metal's p."}, "notes": ["Our DFT code projects the states on free atoms' orbitals, made orthogonal by Löwdin's method, and our own script averages over energy, so counts and shares are approximate.", "A shell's centre is the mean energy of the middle 80% of its filled states, over all its element's atoms, and its marks are the means around their 10% and 90% points. Its count includes its share of the bonds, so a formally empty shell has one too.", "Energies are from the valence-band top, and states are counted down to −12 eV, or −17 for Th 6d, Zr 4d, As 4s and As 4p. A shell may have gaps between its marks, so its centre is a mean and needn't be a level. Weight in a distant band can pull a mark far out, and the centre too.", "The shares of the highest filled and the lowest empty state are means over any states that are degenerate with them. Those within 0.3 eV can differ, since a flatter band nearby can outweigh that state.", "In reality the 5f states of Th are much changed by spin–orbit coupling and by correlation, which are left out, so their figures are only a rough guide.", "The rest of the states lies in shells that aren't named, such as most elements' outer s, or in no orbital, as between the atoms. Most metals' empty p shells aren't projected on, so their neighbours' counts and shares take in part of that weight.", "The empty d shell of Sr is projected on for the shares, and not for the counts.", "The d shells of Sr and Th are wide enough to take in part of the neighbours' states, so their weight in the filled states can be too high.", "The f shell of Th is empty in the free atom, so its count is mixed in from other states, and its weight in the filled states depends much on the projection.", "r²SCAN puts the empty f levels of Th too low, so their share of the lowest empty states can be too high.", "These states are calculated without spin–orbit coupling, which would split Th 5f and Th 6d.", "The remaining notes are on the crystal's structure and ground state.", "With spin–orbit coupling a gap in r²SCAN+rVV10 is usually too narrow, so it needn't be nearer the real one than the gap without."], "caution": "The crystal's structure or ground state is in some doubt; see the notes after the results.", "structure": {"cell": {"a": 7.354, "b": 12.741, "c": 7.535, "beta": 109.04}, "sites": [["Sr", "2a", 0, 0, 0], ["Sr", "4g", 0, 0.3312, 0], ["Th", "4h", 0, 0.1663, 0.5], ["Zr", "2d", 0, 0.5, 0.5], ["As", "4i", 0.2563, 0, 0.7227], ["As", "8j", 0.2334, 0.3406, 0.7223]], "relaxed_in": "r²SCAN+rVV10", "starting_structure": "a calculated one from the Alexandria database"}, "values": {"filled_shells": {"Th 6d": {"electrons_per_atom": 2.5, "centre_eV": null, "lower_mark_eV": null, "upper_mark_eV": -1.1}, "Th 5f": {"electrons_per_atom": 0.6, "centre_eV": -1.16, "lower_mark_eV": -4.3, "upper_mark_eV": -0.5}, "Zr 4d": {"electrons_per_atom": 2.6, "centre_eV": null, "lower_mark_eV": null, "upper_mark_eV": -1.3}, "As 4s": {"electrons_per_atom": 1.6, "centre_eV": -9.8, "lower_mark_eV": -10.2, "upper_mark_eV": -8.8}, "As 4p": {"electrons_per_atom": 4.2, "centre_eV": -1.78, "lower_mark_eV": -3.1, "upper_mark_eV": -0.7}}, "shares_within_0.3_eV_of_the_valence_band_top_percent": {"As 4p": 72, "Th 5f": 17, "Sr 4d": 4, "Th 6d": 4, "Zr 4d": 2, "the rest": 2}, "shares_within_0.3_eV_of_the_conduction_band_bottom_percent": {"Sr 4d": 32, "Th 6d": 30, "Zr 4d": 21, "As 4p": 10, "Th 5f": 3, "the rest": 3}, "shares_of_the_highest_filled_state_percent": {"As 4p": 77, "Th 5f": 21, "the rest": 2}, "shares_of_the_lowest_empty_state_percent": {"Sr 4d": 37, "Th 6d": 33, "Zr 4d": 23, "As 4p": 4, "the rest": 3}}, "ground_state": {"method": "r²SCAN+rVV10", "program": "our DFT code", "energy_above_hull_meV_per_atom": 22, "magnetic_order": "none"}, "notes_on_the_results": {"notes": ["Part of Th 6d lies far down, among the s bands, which pull its lower mark down to −9.6 eV, and can pull its centre too, which comes out at −2.87 eV, so neither is given as a value.", "Part of Zr 4d lies far down, among the s bands, which pull its lower mark down to −6.5 eV, and can pull its centre too, which comes out at −2.19 eV, so neither is given as a value.", "The remaining notes are on the crystal's structure and ground state.", "In r²SCAN+rVV10, a gap as narrow as this crystal's is often half the real one, or less."]}, "run_times": {"this_property": ["Our DFT code, r²SCAN+rVV10 single point with density of states, 2 runs (12 atoms, 100 k-points, 648-point k-mesh for the density of states): 77 s each on 16 vCPUs (Intel Xeon).", "Of these, the runs added for the analysis of the shells (methods run: r²SCAN+rVV10) used 21 vCPU-minutes.", "Of these, the runs added for the analysis of the band edges (methods run: r²SCAN+rVV10) used 21 vCPU-minutes.", "A calculation may also rest on runs that weren't added for it."]}}